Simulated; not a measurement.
{"formula": "CsCeCr2O8", "space_group": "C2/m", "property": "effective masses", "method": {"name": "r²SCAN+U without spin–orbit coupling or phonons, as the bare bands' conductivity masses, averaged over each edge's carriers at 300 K", "program": "The DFT code and BoltzTraP2 26.3.1"}, "notes": ["A carrier's mass is the harmonic mean over directions.", "The distance to the next band is the least at one k-point, among the states within 0.1 eV of the edge.", "A density-of-states mass is that of one band with both spins which would hold as many carriers.", "The moments are held in their order, which a real crystal may have lost at 300 K. Another order, even of nearly the same energy, can halve or double a heavy mass.", "Values are capped at 50 mₑ. A heavier mass is only rough, and the interpolation's noise can make it far too light.", "These masses can depend strongly on the U, and with the same U two codes differed by a quarter in one of our tests. Real carriers in such a crystal may hop as small polarons, which are left out.", "Coordinates of k are in the reciprocal axes of the conventional cell.", "The remaining notes are on the crystal's structure and ground state.", "In our tests on UO₂, CeO₂ and CeF₃, the gap in r²SCAN+U was about 1 to 3 eV too narrow (against the measured gaps in Chen and Kaltsoyannis, J. Phys. Chem. C 126, 11426, 2022; Lukens et al., Chemical Science, 2023; and Itoh et al., Journal of Luminescence, 2009).", "r²SCAN+U can choose the wrong magnetic order, or give one to a crystal that really has none."], "caution": "Some of these results are doubtful; see the notes after them.", "values": {"electron_mass_mₑ": 2.8, "electron_masses_by_direction_mₑ": {"along b": 2.0, "at 2° from the normal to the bc plane": 2.3, "at 2° from c": 8.6}, "electron_density_of_states_mass_mₑ": 2.1, "effective_density_of_conduction_states_at_300_K_per_cm3": 7.5e+19, "conduction_bottom_at": "Γ", "distance_to_the_next_conduction_band_of_its_spin_eV": 0.08, "distance_to_the_conduction_bottom_of_the_other_spin_eV": 0.03, "hole_mass_mₑ": "over 50", "hole_masses_by_direction_mₑ": {"along b": "over 50", "at 5° from a": "over 50", "at 5° from the normal to the ab plane": "over 50"}, "hole_density_of_states_mass_mₑ": 28, "effective_density_of_valence_states_at_300_K_per_cm3": 3.7e+21, "valence_top_at": "zone-boundary point k = (1, 0, 0)", "distance_to_the_next_valence_band_of_its_spin_eV": 2.83, "distance_to_the_valence_top_of_the_other_spin_eV": 2.82}, "structure": {"cell": {"a": 9.247, "b": 5.903, "c": 8.916, "beta": 95.28}, "sites": [["Cs", "2a", 0, 0, 0], ["Ce", "2c", 0, 0, 0.5], ["Cr", "4i", 0.3843, 0, 0.7123], ["O", "4i", 0.253, 0, 0.5745], ["O", "4i", 0.3214, 0, 0.8736], ["O", "8j", 0.0155, 0.2698, 0.3036]], "relaxed_in": "r²SCAN+U (U = 1 eV on Ce and 1 eV on Cr)", "starting_structure": "a calculated one from the Alexandria database"}, "ground_state": {"method": "r²SCAN+U", "program": "dft", "energy_above_hull_meV_per_atom": 50, "magnetic_order": "ferromagnetic", "kind_of_order_is_decided_in_this_method": false}, "notes_on_the_results": {"notes": ["The valence band comes within 0.02 eV of its top at Γ too.", "Holes, whose edge lies at the zone-boundary point k = (1, 0, 0): 4400 mₑ along b, 15000 at 5° from a and 57000 at 5° from the normal to the ab plane, with a harmonic mean of 9600. Their band comes within 0.02 eV of that edge at Γ, where the gap counts as direct. Their density-of-states mass, that of one band with both spins which would hold as many carriers as all their valleys do, is 28.1 mₑ. At the edge's own wavevector, the next band of its spin lies 2.98 eV lower. Among the states within 0.1 eV of the edge, that vertical distance falls to about 2.83 eV. The other spin's edge lies about 2.82 eV lower.", "The gap of these bands, 0.24 eV, is well under HSE06's, 1.92, so their edges may be other states than the real ones, or have other shapes.", "The conduction band may be cerium's 4f, which r²SCAN misplaces.", "The remaining notes are on the crystal's structure and ground state.", "The magnetic order is undecided, since the lowest states are too close to rank with confidence."], "on_the_method": {"known_error": "We have no test on magnets or on bands as narrow as its holes', whose masses depend strongly on the functional and the U, and whose real carriers often hop as small polarons."}}, "run_times": {"this_property": ["r²SCAN+U single point with band energies, 5 runs (12 atoms, 224 k-points, spin-polarised): from 32 s (bands at 114 k-points) to 2.6 min (bands at 320 k-points) on 16 vCPUs, summing to 6.4 min.", "BoltzTraP2, band interpolation and Boltzmann transport (12 atoms, 9 bands, 438 irreducible k-points): 9 s on 4 vCPUs (AMD EPYC).", "Together these used 1.7 vCPU-hours."]}}